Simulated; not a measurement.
{"formula": "Mn6AlGe", "space_group": "P4/mmm", "property": "electric field gradients and quadrupole couplings", "method": {"name": "r²SCAN", "program": "dft", "known_error": "In our tests on 74 crystals, none a known magnet or with a U, 83 quadrupole couplings lay typically 10% from the measured ones, but small ones can be far off, and in four salts with nearly degenerate d orbitals Fe's Mössbauer splittings were mostly 1.6 to 3 times too large."}, "notes": ["The gradients are for atoms at rest. Vzz is the tensor's principal value of largest size. A coupling is the size of eQVzz/h, for the isotope's tabulated quadrupole moment Q (Stone, IAEA, INDC(NDS)-0833, 2021). A site's number counts its element's sites in the structure's order.", "The gradients are those of the magnetic state, whose order, uneven filling of the orbitals or slight distortion can give a site a gradient or an asymmetry that the structure's symmetry forbids. Where it makes a site's atoms differ, the largest is given. An NQR line leaves out the hyperfine field of that order, which would split it.", "The remaining notes are on the crystal's structure and ground state.", "r²SCAN can give a metal moments that are too large, or that the real one lacks, and can choose the wrong order.", "r²SCAN's large moments on Mn made several metals' volumes over 5% too large in our tests."], "caution": "Some of these results are doubtful; see the notes after them.", "values": {"sites": {"Mn1": {"Vzz_1e21_V_per_m2": -2.75, "asymmetry": 0.0, "isotope": "55Mn", "quadrupole_coupling_size_MHz": 22.0, "highest_NQR_line_MHz": 6.59}, "Mn2": {"Vzz_1e21_V_per_m2": -0.53, "asymmetry": 0.0, "isotope": "55Mn", "quadrupole_coupling_size_MHz": 4.19, "highest_NQR_line_MHz": 1.26}, "Mn3": {"Vzz_1e21_V_per_m2": 3.4, "asymmetry": 0.65, "isotope": "55Mn", "quadrupole_coupling_size_MHz": 27.1, "highest_NQR_line_MHz": 7.6}, "Al": {"Vzz_1e21_V_per_m2": -0.86, "asymmetry": 0.0, "Vzz_axis": "along c", "isotope": "27Al", "quadrupole_coupling_size_MHz": 3.05, "highest_NQR_line_MHz": 0.915}, "Ge": {"Vzz_1e21_V_per_m2": -1.97, "asymmetry": 0.0, "isotope": "73Ge", "quadrupole_coupling_size_MHz": 9.34, "highest_NQR_line_MHz": 1.56}}}, "structure": {"cell": {"a": 3.797, "c": 7.263}, "sites": [["Mn", "1a", 0, 0, 0], ["Mn", "1d", 0.5, 0.5, 0.5], ["Mn", "4i", 0, 0.5, 0.2487], ["Al", "1b", 0, 0, 0.5], ["Ge", "1c", 0.5, 0.5, 0]], "relaxed_in": "r²SCAN", "starting_structure": "a calculated one from the Open Quantum Materials Database"}, "ground_state": {"method": "r²SCAN", "program": "dft", "energy_above_hull_meV_per_atom": null, "magnetic_order": "ferrimagnetic", "kind_of_order_is_decided_in_this_method": null}, "notes_on_the_results": {"notes": ["By Löwdin's projections, Al's p orbital along the axis of Vzz holds 1.03 electrons, and the two across it 0.96 each on average. These counts move charge from anions to cations, so they compare only between sites with like neighbours, and to about 0.03 electron. In our tests an imbalance of under 0.2 electron followed the gradient poorly.", "At Mn1, Mn2, Mn3 and Ge, a coarser mesh of k-points may change the gradient by up to a quarter, or by 0.04 × 10²¹ V/m² where it is small.", "The remaining notes are on the crystal's structure and ground state.", "The crystal's relaxation moved far from the starting structure.", "An antiferromagnet with a longer period may be lower."]}, "run_times": {"this_property": ["r²SCAN single point with electric field gradients, 2 runs (8 atoms, spin-polarised): 1.9 min (1,728 k-points) and 4.5 min (3,600 k-points) on 4 vCPUs (Intel Xeon).", "r²SCAN single point (8 atoms, 810 k-points, spin-polarised): 87 s on 4 vCPUs (Intel Xeon).", "Together these used 31 vCPU-minutes."]}}